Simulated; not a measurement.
{"formula": "Nb8PdSi2Sb4", "space_group": "I-42m", "property": "plasma frequency and Fermi velocity", "method": {"name": "r²SCAN", "program": "The DFT code and BoltzTraP2 26.3.1", "known_error": "In our tests on 28 metals, its plasma frequencies missed the measured ones by 13% in the median and were mostly too high, most of all in the magnets Fe and FeSn, at 1.7 and 2.6 times the measured."}, "notes": ["BoltzTraP2 interpolated the bands from 110 irreducible k-points. The sums over the Fermi surface are at 300 K, without spin–orbit coupling. The plasma frequency is Drude's, unscreened. All electrons are taken to have one mean free path λ, which isn't calculated. Correlations that make electrons heavier are left out."], "values": {"plasma_frequency_eV": 3.05, "rms_fermi_velocity_1e5_m_per_s": 3.61, "resistivity_times_mean_free_path_1e-16_ohm_m2": 20.4, "lowest_plasma_frequency_eV": 2.91, "highest_plasma_frequency_eV": 3.12, "resistivity_times_mean_free_path_along_best_axis_1e-16_ohm_m2": 20.1, "resistivity_times_mean_free_path_along_worst_axis_1e-16_ohm_m2": 21.2}, "structure": {"cell": {"a": 10.513, "c": 4.976}, "sites": [["Nb", "16j", 0.0807, 0.2944, 0.245], ["Pd", "2a", 0, 0, 0], ["Si", "4c", 0, 0.5, 0], ["Sb", "8i", 0.1518, 0.1518, 0.7258]], "relaxed_in": "r²SCAN", "starting_structure": "a calculated one from the Materials Project"}, "ground_state": {"method": "r²SCAN", "program": "dft", "energy_above_hull_meV_per_atom": 0, "magnetic_order": "none"}, "notes_on_the_results": {"notes": ["The plasma frequency is 3.12 eV in the ab plane and 2.91 along c, with a root mean square of 3.05. On their own k-mesh, these sums have 0.50 states per eV and atom at the Fermi level.", "The resistivity times λ is 20.1 × 10⁻¹⁶ Ω m² in the ab plane and 21.2 along c, with a harmonic mean of 20.4."]}, "run_times": {"this_property": ["r²SCAN single point with band energies, 3 runs (15 atoms, 160 k-points): from 16 s (bands at 42 k-points) to 55 s (bands at 320 k-points) on 16 vCPUs (AMD EPYC), summing to 97 s.", "BoltzTraP2, band interpolation and Boltzmann transport, 2 runs (15 atoms): 3 s (6 bands, 42 irreducible k-points) and 3 s (7 bands, 110 irreducible k-points) on 4 vCPUs (AMD EPYC).", "Together these used 26 vCPU-minutes."]}}